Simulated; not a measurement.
{"formula": "Mg3WN4", "space_group": "Pmn2_1", "property": "point defect", "of": {"defect": "Nb on W's site"}, "method": {"name": "r²SCAN supercell at one k-point, searched from several starting structures in PBEsol, relaxed in VASP, given its energies by single points in our DFT code, corrected for its size, and set against HSE06's band edges", "program": "VASP 6.6.1 for the supercells' structures, with our DFT code for their energies, our DFT code for the band edges and the permittivity, and pydefect 0.10.1 for the correction", "known_error": "Twenty-four acceptors' levels were 0.26 eV from measured ones on average, and mostly too deep, and localised holes were up to 0.8 eV too deep; formation energies were 0.5 eV off for Schottky and Frenkel pairs, nearly all in halides, and a like calculation of neutral oxygen vacancies was 0.8 eV off. All those tests but the oxygen vacancies' had VASP's energies for the supercells, and not our DFT code's. The cells weren't relaxed again in our DFT code, which would usually change the energies only slightly."}, "notes": ["Charges from +3 to −1 were calculated, in a supercell of 64 atoms whose images lie 10.3 Å apart. There, at one mean-value k-point, away from Γ, VASP relaxed 21 defect structures with PBEsol, and then, with r²SCAN, the best at each charge that the defect held. A relaxation stops, often at its first step in the second functional, once it is predicted to gain under 4 meV more in the first or 8 meV in the second, and that gain is counted. One that runs out of steps may have up to 50 meV left. The size correction (after Kumagai and Oba) uses a static permittivity of 8.0 to 9.9 by axis.", "Where Nb has a partly filled d or f shell, its levels are less sure, since r²SCAN misplaces such a shell.", "The remaining notes are on the crystal's structure and ground state.", "The gap in r²SCAN is typically 20 to 30% too narrow, by our tests."], "caution": "Some of these results are doubtful; see the notes after them.", "values": {"host_band_gap_eV": 4.83, "stable_charges": null, "transition_levels": [{"charges": "+3/+2", "above_valence_band_eV": null, "below_conduction_band_eV": null}, {"charges": "+2/0", "above_valence_band_eV": null, "below_conduction_band_eV": null}, {"charges": "0/-1", "above_valence_band_eV": null, "below_conduction_band_eV": null}], "formation_energy_with_fermi_level_at_valence_band_top_eV": {"+3": null, "+2": null, "0": 2.12, "-1": 3.08}, "formation_energy_with_fermi_level_in_mid_gap_eV": 0.67, "growth_for_these_energies": {"favours_the_defect": "most", "chemical_potentials_from_elements_at_0_K_eV": {"Nb": -2.66, "W": -1.94}, "in_equilibrium_with": ["N₂ gas at 1000 K and 1 bar", "solid Mg₃N₂ from the Materials Project", "solid Mg₂NbN₃ from the Materials Project"]}, "unpaired_electrons": {"+3": null, "+2": null, "0": 1, "-1": 0}}, "structure": {"cell": {"a": 6.734, "b": 5.821, "c": 5.243}, "sites": [["Mg", "2a", 0, 0.1622, 0], ["Mg", "4b", 0.2477, 0.3312, 0.4994], ["W", "2a", 0, 0.8295, 0.4911], ["N", "2a", 0, 0.1361, 0.5978], ["N", "2a", 0, 0.8271, 0.1378], ["N", "4b", 0.2308, 0.6772, 0.5986]], "relaxed_in": "r²SCAN", "starting_structure": "a calculated one from the Open Quantum Materials Database"}, "ground_state": {"method": "r²SCAN", "program": "our DFT code", "energy_above_hull_meV_per_atom": 0, "magnetic_order": "none"}, "notes_on_the_results": {"notes": ["Aligned by the mean electrostatic potential, HSE06's valence-band top lies 0.54 eV below r²SCAN's, and its conduction-band bottom 0.21 eV above r²SCAN's, whose gap is 4.07 eV with the supercell's settings. These values leave out spin–orbit coupling, which narrows the ground state's gap by 0.06 eV. Unless it is said below, a deep level stays put while those edges move, so its depth changes by that edge's shift.", "The formation energies and levels are from single points in our DFT code with r²SCAN, at the same k-point, on the structures that VASP relaxed: the perfect cell's and the defect's at charges of +3, +2, +1, 0 and −1, and also as the trapped hole distorts it. The elements' energies are our DFT code's too, as the chemical potentials are. The structures, the spins, the orbitals that decide which states count and the relaxation that follows a capture are VASP's. So are r²SCAN's own gap and band edges above.", "The level (+2/0) isn't settled, since if the localised hole comes out too deep, it comes out too near the valence band. At the level (0/−1) the hole is localised on and around one N (one with 3 Mg and 1 Nb neighbours). Its energy is taken from the orbital that it empties, in the distorted cell with that orbital filled, since r²SCAN would spread it out, and moves with the valence-band top from r²SCAN to HSE06. In our tests holes that spread this far over their neighbours came out 0.2 to 0.3 eV too deep in a cell of the usual size.", "At a charge of −1, it has 4 N at 1.93 to 1.96 Å, where W had 4 N at 1.87 Å. At a charge of +2, with one unpaired electron and 79% of the atoms' spin on two N, it has 4 N at 1.89 to 2.15 Å, where W had 4 N at 1.87 Å, and lies 0.9 Å off the site, and one N atom has moved 1.7 Å off its site, and two N have formed a bond of 1.40 Å. At a charge of +3, it has 5 N at 1.88 to 2.24 Å, where W had 4 N at 1.87 Å, and lies 0.9 Å off the site, and one N atom has moved 1.8 Å off its site, and two N have formed a bond of 1.30 Å. At a charge of 0 the defect has the localised hole. 30% of its orbital is on one N, with 41% in all on two more N nearby. The first N's bond to Nb, of 1.93 Å, lengthens by 0.03 Å, and its 3 bonds to Mg, of 2.03 Å, lengthen by 0.05 Å.", "The following capture's numbers are only for information, and aren't settled, since the carrier is loosely trapped, and in GaN such a one's emission came out 0.8 eV too low. At a charge of 0 the defect can capture an electron from the conduction-band bottom, which frees 3.87 eV. The atoms then move, by 1.1 amu^½ Å in mass-weighted distance, and give 0.42 eV to phonons, so the emission peaks at 3.44 eV. Of that relaxation, 0.22 eV is the correction for the cell's size, mostly for the ions' polarisation beyond it. The motion and its forces are only those within the cell. By the forces that set off that motion, the phonons' mean energy is 64 meV, and so the Huang–Rhys factor is 6.7. That makes the band 0.39 eV wide at half its height in the cold, and 0.42 eV at 300 K. The two states' parabolas cross 7.0 eV up, which is the classical barrier to capture without light. Any error in HSE06's gap passes into these energies.", "These numbers aren't settled, and are only for information. With the Fermi level at the valence-band top, the formation energy came out at 2.38 eV at a charge of +1.", "N₂ is taken as no richer than at 1000 K and 1 bar, and all else is at 0 K. With the Fermi level less than 1.75 eV below the conduction-band bottom its energy is below zero, so it would form until it had pushed the Fermi level back.", "The size correction reaches 2.2 eV, so the energy at a charge of +3 is less sure. This Nb has no valence electron left to give once the defect's charge is −1, so at +3 the further holes are on the host's atoms. Only the nearest neighbours are listed, so longer bonds may be left out. HSE06 often makes so wide a gap too narrow, by a few tenths of an eV or, in the widest, by over 2 eV, so levels may lie further from one edge or both than is given, and one just inside the true gap may be missed. The edges' error also passes into the formation energies of charged states, and of those with a shallow or localised carrier.", "With two or more holes, this defect may have a lower structure than the search found, since the atoms around it can then bond or move in more ways than were tried. So the values that this is likeliest to change aren't given, and the others are for the structures that were found."]}, "run_times": {"this_property": ["Our DFT code, r²SCAN single point, 8 runs: from 9 s (16 atoms, 48 k-points) to 2.0 min (64 atoms, 1 k-point, spin-polarised) on 4 vCPUs (Intel Xeon), summing to 7.7 min.", "Our DFT code, HSE06 single point with band energies (16 atoms, 36 k-points, bands at 8 k-points): 68 s on 16 vCPUs (AMD EPYC).", "Our DFT code, r²SCAN single point with band energies, 2 runs (16 atoms, 108 k-points): 16 s (bands at 4 k-points) and 53 s (bands at 14 k-points) on 4 vCPUs (Intel Xeon).", "Our DFT code, r²SCAN DFPT Γ-point phonons, permittivity and Born charges with their ground state (16 atoms, 48 k-points, further k-points of its own for the field's response): 95 s on 4 vCPUs (Intel Xeon Platinum 8488C).", "pydefect, finite-size charge corrections, 30 runs: 2 to 6 s each on 4 vCPUs, summing to 79 s.", "Its runs, timed or not, include those on the perfect crystal, and any on an element, but not those behind its hull of competing phases."]}}